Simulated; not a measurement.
{"series": "CHCHCCH(O)CH2CH2CC*, on the clean faces of conductors", "what_changes": "the face", "about": "These values are gathered from the members' own records, and the series may have further members that aren't given here. A pair of members is compared in the methods that have both. The methods disagree on it if two put it in opposite orders, each by more than any stated margin, and it's otherwise too close to tell if one is within that margin. Signs are counted likewise. A percentage is null where the mean size is within the margin. Agreement between methods doesn't show that they're right.", "quantities": [{"quantity": "the energy of 8 CH4(g) + H2O(g) → CHCHCCH(O)CH2CH2CC* + 13.5 H2(g), in eV", "methods_and_checks": ["Plane-wave PAW DFT. rev-vdW-DF2 made the structures and vibrations, from starts that learned potentials proposed, and r²SCAN+rVV10, optB88-vdW and RPBE are single points on those structures. optB88-vdW is close kin to rev-vdW-DF2, so their agreement shows little, and RPBE has no dispersion, so it binds large fragments too weakly. A star marks what is adsorbed. Each fragment is alone in its cell on a clean face, where a film that grows is crowded and rough. Energies are electronic, with no zero-point energy unless they say so. Against 9 binding energies of H, O and small molecules on Ru, Rh and Ir, derived from measurements, the mean absolute error was 0.33 eV (29% of the mean size) in rev-vdW-DF2, 0.49 (43%) in r²SCAN+rVV10, 0.33 (29%) in optB88-vdW and 0.29 (25%) in RPBE. In rev-vdW-DF2, all of them were too strong. RPBE's error is mostly that of NH₃ and two alkanes, which it binds too weakly or not at all. In rev-vdW-DF2, 7 differences between them of over 0.2 eV (0.61 on average) were 25% off, and 100% had the right sign. So rev-vdW-DF2 missed our pass mark (0.2 eV and 25%, with differences under 50% off and 85% right in sign). Trends between faces are barely tested. No measured case had a halogen, a precursor or a large ligand, or was on Mo or a compound."], "members": [{"member": "Ir(100)", "rev-vdW-DF2": 6.05, "r²SCAN+rVV10": 6.64, "optB88-vdW": 6.21, "RPBE": 9.45}, {"member": "Rh(100)", "rev-vdW-DF2": 6.63, "r²SCAN+rVV10": 7.25, "optB88-vdW": 6.75, "RPBE": 10.07}], "agreement": {"margin": 0.05, "all methods but RPBE": {"on_each_member's_sign": {"agree": 2, "disagree": 0}, "on_each_pair's_order": {"agree": 1, "disagree": 0}}, "all methods": {"on_each_member's_sign": {"agree": 2, "disagree": 0}, "on_each_pair's_order": {"agree": 1, "disagree": 0}}, "r²SCAN+rVV10 against rev-vdW-DF2": {"on_each_member's_sign": {"agree": 2, "disagree": 0}, "on_each_pair's_order": {"agree": 1, "disagree": 0}, "mean_difference": 0.605, "mean_absolute_difference_as_percent_of_the_mean_size": 9.5, "mean_absolute_difference_in_changes_between_members_as_percent_of_their_mean_size": 5.2}, "optB88-vdW against rev-vdW-DF2": {"on_each_member's_sign": {"agree": 2, "disagree": 0}, "on_each_pair's_order": {"agree": 1, "disagree": 0}, "mean_difference": 0.14, "mean_absolute_difference_as_percent_of_the_mean_size": 2.2, "mean_absolute_difference_in_changes_between_members_as_percent_of_their_mean_size": 6.9}, "RPBE against rev-vdW-DF2": {"on_each_member's_sign": {"agree": 2, "disagree": 0}, "on_each_pair's_order": {"agree": 1, "disagree": 0}, "mean_difference": 3.42, "mean_absolute_difference_as_percent_of_the_mean_size": 53.9, "mean_absolute_difference_in_changes_between_members_as_percent_of_their_mean_size": 6.9}}}]}